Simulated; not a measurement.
{"formula": "MnGaAl3", "space_group": "Imma", "property": "magnetic moments under pressure", "method": {"name": "r²SCAN, from cells of slightly less and more volume with the shape and atoms relaxed, at 0 K", "program": "dft", "known_error": "In our tests of r²SCAN on three strongly magnetic metals, the net moment's fall with pressure was within 12% of the measured one in two of them, but three times too small in YFe₂, and in 29 crystals whose d ln m/d ln V was 1 or more, another meta-GGA found no magnetic order in half, and typically differed by a factor of two in the rest."}, "notes": ["The remaining notes are on the crystal's structure and ground state.", "r²SCAN can give a metal moments that are too large, or that the real one lacks, and can choose the wrong order."], "structure": {"cell": {"a": 4.938, "b": 9.762, "c": 6.536}, "sites": [["Mn", "4e", 0, 0.25, 0.9209], ["Ga", "4a", 0, 0, 0], ["Al", "4c", 0.25, 0.25, 0.25], ["Al", "8h", 0, 0.1181, 0.5946]], "relaxed_in": "r²SCAN", "starting_structure": "a calculated one from the Alexandria database"}, "values": {"log_moment_slope_with_log_volume": 2.3, "hydrostatic_bulk_modulus_GPa": 83.8}, "ground_state": {"method": "r²SCAN", "program": "dft", "energy_above_hull_meV_per_atom": 99, "magnetic_order": "antiferromagnetic"}, "notes_on_the_results": {"notes": ["With 2% less and more volume (steps of 0.02 in ln V), and the shape and atoms relaxed, in the same magnetic order, the pressure changes by +1.76 and −1.59 GPa, which is a bulk modulus of 83.8 GPa. Each 1% of volume changes a by 0.38%, b by 0.29% and c by 0.33%.", "The integral of the spin density's size, which is 0.60 μB per atom, changes by −4.62% when squeezed and by +4.57% when stretched, so d ln m/d ln V is 2.30."]}, "run_times": {"this_property": ["r²SCAN relaxation in a fixed cell, 6 runs (20 atoms, 288 k-points, spin-polarised): from 19 s (1 step) to 36 s (4 steps) on 16 vCPUs (AMD EPYC), summing to 3.0 min."]}}